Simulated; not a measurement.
{"formula": "BaSiF6", "space_group": "R-3m", "property": "refractive index and optical absorption", "method": {"name": "r²SCAN by independent particles, moved to HSE06's gap, without excitons, local fields, phonons or spin–orbit coupling", "program": "dft", "known_error": "In our tests on 54 crystals with direct gaps over 1.2 eV, it missed the refractive index measured below the gap by 3% on average, while Abbe numbers were about a quarter too high, and absorption near the edge was often only half the measured."}, "notes": ["The onsets rest on HSE06's gap, which is too narrow in such halides, and leave out excitons, which lower a real edge and so take back part of that error. In our tests on five, that gap lay from 1.5 eV under the measured edge of absorption to 0.3 above it.", "The remaining notes are on the crystal's structure and ground state.", "The gap of a halide in r²SCAN is typically 25 to 35% too narrow, by our tests."], "values": {"refractive_index_at_long_wavelengths": 1.46, "electronic_permittivity": 2.13, "refractive_index_at_589_nm": 1.47, "refractive_index_at_589_nm_by_polarisation": {"across c": 1.46, "along c": 1.48}, "birefringence_at_long_wavelengths": 0.017, "birefringence_at_589_nm": 0.018, "abbe_number": 130, "onset_of_direct_absorption_at_1_per_μm_eV": 10.91, "onset_above_band_gap_eV": 0.74, "onset_of_direct_absorption_at_10_per_μm_eV": 11.43, "direct_absorption_at_589_nm_per_μm": 0, "efficiency_of_an_ideal_solar_cell_0.5_μm_thick_by_direct_absorption_percent": 0.0}, "structure": {"cell": {"a": 7.199, "c": 6.98}, "sites": [["Ba", "3a", 0, 0, 0], ["Si", "3b", 0, 0, 0.5], ["F", "18h", 0.1099, 0.8901, 0.643]], "relaxed_in": "r²SCAN", "starting_structure": "a measured one from the Crystallography Open Database"}, "ground_state": {"method": "r²SCAN", "program": "dft", "energy_above_hull_meV_per_atom": 0, "magnetic_order": "none"}, "notes_on_the_results": {"notes": ["Every transition is moved up by 1.37 eV, which makes the least direct gap 10.17 eV, as in HSE06. That is also its band gap.", "The transition across r²SCAN's least direct gap, at Γ, is forbidden or nearly so: its Kane energy 2|p|²/m is under 0.01 eV. The first transition at that point whose mean Kane energy is 1 eV or more lies 0.73 eV higher.", "Direct absorption that is under 1 per μm, but can still matter in a thick piece, begins at the least direct gap of 10.17 eV.", "Some polarisation reaches 1 per μm at 10.90 eV, and at 11.22 eV all of them do, a spread of 0.32 eV. By axis, it is first reached at 10.90 eV across c and 11.22 eV along c.", "Up to 17 eV, the mean ε₂, smoothed, has peaks of 3.1 at 12.7 eV, 2.0 at 13.8 eV and 1.8 at 15.5 eV."]}, "run_times": {"this_property": ["HSE06 single point (8 atoms, 54 k-points): 5 s on 16 vCPUs (AMD EPYC).", "r²SCAN single point with independent-particle optics, 2 runs (8 atoms, 160 k-points): 7 s (1 k-point for the optics, 26 empty bands) and 2.9 min (35 empty bands) on 4 vCPUs (Intel Xeon).", "Together these used 13 vCPU-minutes."]}}